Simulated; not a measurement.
{"formula": "Cr(SO4)F", "space_group": "C2/c", "property": "band gap", "method": {"name": "HSE06, without phonons or spin–orbit coupling", "program": "dft", "known_error": "In our tests on 44 magnetic insulators of 3d metals, HSE06 missed the measured gap, mostly an edge of absorption, by 0.7 eV on average, and was usually too wide."}, "notes": ["Excitations within a partly filled d shell can absorb light far below this gap.", "Coordinates of k are in the reciprocal axes of the conventional cell.", "The remaining notes are on the crystal's structure and ground state.", "r²SCAN+U can choose the wrong magnetic order, or give one to a crystal that really has none."], "caution": "The crystal's structure or ground state is in some doubt; see the notes after the results.", "structure": {"cell": {"a": 7.241, "b": 7.049, "c": 7.232, "beta": 119.74}, "sites": [["Cr", "4c", 0.25, 0.25, 0], ["S", "4e", 0, 0.1339, 0.25], ["O", "8f", 0.0982, 0.2609, 0.1619], ["O", "8f", 0.1642, 0.0163, 0.4221], ["F", "4e", 0, 0.6636, 0.25]], "relaxed_in": "r²SCAN+U (U = 1 eV on Cr)", "starting_structure": "a calculated one, made by putting other elements into a structure from the Materials Project or the Crystallography Open Database and relaxing it with the learned potential PET-OMat"}, "values": {"band_gap_eV": 4.71, "gap_type": "indirect", "valence_top_at": "zone-boundary point k = (0.5, 0.5, 0)", "conduction_bottom_at": "Γ", "least_direct_gap_eV": 4.76, "least_direct_gap_at": "zone-boundary point k = (0, 1, 0)", "sizes_of_the_largest_moments_within_atomic_spheres_μB": {"Cr": 2.42}}, "ground_state": {"method": "r²SCAN+U", "program": "dft", "energy_above_hull_meV_per_atom": 0, "band_gap_eV": 3.11, "magnetic_order": "antiferromagnetic"}, "notes_on_the_results": {"notes": ["The remaining notes are on the crystal's structure and ground state.", "In rougher runs, whose k-points may differ, another magnetic order has nearly the lowest one's energy, and a gap in r²SCAN+U that is about 0.4 eV narrower."]}, "run_times": {"this_property": ["HSE06 single point with band energies (14 atoms, 45 k-points, bands at 6 k-points, spin-polarised): 27 s on 16 vCPUs (AMD EPYC)."]}}